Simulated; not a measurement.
{"property": "core-level binding energies and their shifts (XPS)", "surface": "α-cristobalite SiO₂(101) with 4.9 single silanols per nm²", "species": "What this step leaves on the surface.", "step": "Next cycle's ligand exchange, on α-cristobalite SiO₂(101) with 4.9 single silanols per nm²: first SnCl₄ binds at O–H and loses Cl as HCl; then H₂O replaces the grafted group's Cl with OH, releasing HCl (three times); and in this step HfCl₄ binds at the grafted group's O–H and loses Cl as HCl", "equation": "Sn–O–H* + HfCl₄ → Sn–O–HfCl₃* + HCl", "notation": "A star marks what is bound to the surface. The atoms before a grafted atom count the surface's hydrogens that its ligands have taken, and it may be bonded to more.", "molecules": ["SnCl₄, tin tetrachloride", "H₂O, water", "HfCl₄, hafnium tetrachloride", "HCl, hydrogen chloride"], "structure_from": "r²SCAN+rVV10 in our DFT code relaxed it, after a search with a learned potential. Nothing here shows that the step occurs, and the product may have lower forms.", "series": ["Core levels after a step on α-cristobalite SiO₂(101) with 4.9 single silanols per nm²: first SnCl₄ binds at O–H and loses Cl as HCl; then H₂O replaces the grafted group's Cl with OH, releasing HCl (three times); and in this step MCl₄ binds at the grafted group's O–H and loses Cl as HCl, changing the central atom M", "Core levels after a step on α-cristobalite SiO₂(101) with 4.9 single silanols per nm²: first SnCl₄ binds at O–H and loses Cl as HCl; then H₂O replaces the grafted group's Cl with OH, releasing HCl (three times); and in this step HfL₄ binds at the grafted group's O–H and loses L as HL, changing the ligand L", "Core levels after a step on α-cristobalite SiO₂(101) with 4.9 single silanols per nm², at a grafted M–OH: HfCl₄ binds at O–H and loses Cl as HCl, changing the hydroxide or amide that is grafted beneath"], "slab": "The slab was cut from the bulk crystal, with two sheets of tetrahedra. Its lowest layers are held at the bulk's places, and their cut bonds are capped with H. Its top was annealed with the learned potential PET-MAD-S 1.6, and r²SCAN+rVV10 then chose among several forms. Here its cell has 67 O, 32 Si, 17 H, Sn, Hf and 3 Cl in all, on 1.63 nm², which makes 0.61 of the added species per nm².", "definition": "A binding energy is the energy that takes one electron out of that atom's core shell, with the other electrons relaxed and the nuclei held, as in the main line of an X-ray photoelectron spectrum (XPS). It counts from the clean face's vacuum level, with the substrate's own lines held where they are on the clean face, as spectra are aligned in practice. A measured spectrum counts from the sample's Fermi level, and so lies several eV lower, so it's the distances between the lines here, the substrate's included, that compare with one. A shift is this line less the other, so that a positive one is a higher binding energy. Its initial-state part is the change in the depth of the shell's Kohn–Sham level without a hole, and its final-state part is the rest, which is negative where the hole is better screened. Satellites, multiplets and vibrations are left out.", "method": "Plane-wave PAW DFT in VASP 6.6.1, in r²SCAN, HSE06 and PBEsol, all on that one structure, with a cutoff of 450 eV, real-space projectors, Gaussian smearing of 0.05 eV, the Γ point, and the Coulomb kernel cut off across the vacuum. The PAW files are O, Si_GW, H, Sn_d, Hf_sv_GW and Cl_GW. Each energy is the difference of two self-consistent total energies, with and without the hole (ΔSCF). The hole is spherical and has no spin, and the rest of the core is frozen. The runs have no spin. The electron leaves the slab. Our own classical correction turns the thin slab, with a hole in every cell, into a thick solid with one hole. It treats the hole as a charge in a layered dielectric (after Komsa and Pasquarello, Phys. Rev. Lett. 110, 095505, 2013), whose permittivity is the slab's own answer to a field in r²SCAN. With a hole the bands' fillings are held, with few or no empty bands, so VASP's warnings of too few bands and of their order are expected. The energy is minimised until a step gains under 3 meV, or for at most 16 steps (twice, if those still gain over 30), in PBEsol from the ground state's orbitals, and then in each other functional from the last one's. That aims at the state which grows out of the ground state, though where the hole pulls an empty level down, electrons can drift into it. Charges are Bader's, from critic2, and count the hole's own. They're only a rough guide to a shift, since a hole makes its atom's basin swell, and the border between two atoms of one element moves easily. So a species' gain of Bader electrons overstates what the hole draws from the slab, most of all where its atom is bonded to the surface. A bond here is a distance within about 0.4 Å of the sum of two covalent radii.", "scale": "The calculation gives only differences, so each functional is made to match one measured line of each element, which no shift depends on: Sn 3d5/2 at 484.9 eV from the Fermi level in white tin (as given by the X-Ray Data Booklet), with HSE06 made to match r²SCAN on SnMe4 gas instead; Hf 4f7/2 at 14.2 eV from the Fermi level in hafnium (as given by the X-Ray Data Booklet), with HSE06 made to match r²SCAN on HfCl4 gas instead; Cl 2p3/2 at 207.39 eV in HCl gas (as given by Beach, 1985); O 1s at 539.9 eV in H2O gas (as given by Ozaki et al., 2016); Si 2p3/2 at 107.1 eV in SiH4 gas (our estimate from the 107.3 eV that Ozaki et al., 2016 give for Si 2p, which we take for the doublet's centre). ", "known_errors": "Our lab check was on OH, water and small molecules on oxides, half of them on TiO₂. r²SCAN missed 14 measured shifts between two lines of one element in one sample by 0.30 eV on average, or 11% of their mean size (HSE06 by 0.31 eV and PBEsol by 0.29 eV), and by 1.1 at most, and had the right sign in 14 of the 14 of 0.2 eV or more. It missed 4 distances between lines of unlike elements by 0.34 eV on average, or 0.16% (HSE06 by 0.26 eV and PBEsol by 0.53 eV), and by 0.5 at most. That met our own marks. It had no case like this one, with such a species on this sort of substrate, so these values' errors may be larger. A transition metal's own line in a compound is less sure: r²SCAN missed 6 measured shifts of Ti, Cr, Fe and Co between gases by 0.45 eV on average, or 18% (HSE06 by 0.30 eV). The scale of Sn and Hf is set in a metallic crystal, and carries over to other materials less well. On such scales r²SCAN's binding energies of gases were off from measurements by -0.1 to +0.1 eV for Sn, -1.2 to -0.3 eV for Ti, -1.1 to -0.3 eV for Cr, +0.3 to +0.4 eV for Fe and +0.2 to +0.9 eV for Co (at most 0.3%), and no other element was tested. A distance between such a line and another element's has that error too, and shifts between like compounds should be surer. On the molecules by which we chose the PAW files, r²SCAN's shifts differed on average from those of all-electron PySCF, whose whole core relaxes, by 0.03 eV for Sn (1%; 5 molecules; 0.17 eV in the final-state part alone), 0.04 eV for Hf (2%; 3 molecules; 0.25 eV in the final-state part alone), 0.09 eV for Cl (3%; 7 molecules; 0.03 eV in the final-state part alone), 0.03 eV for O (2%; 8 molecules; 0.05 eV in the final-state part alone) and 0.18 eV for Si (7%; 6 molecules; 0.11 eV in the final-state part alone). In tests on a few insulators and semiconductors, a line moved by 0.03 eV on average and 0.16 at most with the holes twice as far apart, at the same coverage (21 holes, in PBEsol); by 0.03 eV on average and 0.10 at most with a thicker slab (9 holes, in PBEsol); by 0.01 eV on average and 0.08 at most with a finer k-mesh (15 holes, in PBEsol); by 0.03 eV on average and 0.13 at most with a cutoff of 600 eV and exact projectors (9 holes, in r²SCAN). Between our thin slabs of one compound, the distance of the substrate's own lines from each other varies by up to about 0.4 eV (0.7 in SrTiO₃). No shift of a surface species from a free molecule was checked against measurements, and such a one also has the error of the face's vacuum level. The lines are for this coverage, and include the field of the species in the other cells. In three PBEsol tests outside metals, a quarter of the coverage moved a line by 0.14 to 0.37 eV, or 14 to 27% of the species' change to the vacuum level. A line also depends on its structure: bonds 0.02 Å shorter moved one molecule's Hf 4f by 0.22 eV.", "substrate": {"about": "Its own lines are of a hole on one atom near the clean slab's middle, which is only 4 Å under its outermost atoms, moved by their initial-state shifts to the mean of that element's atoms there.", "binding_energy_eV": {"Si 2p3/2": {"r²SCAN": 108.64, "HSE06": 108.69, "PBEsol": 108.4}, "O 1s": {"r²SCAN": 537.97, "HSE06": 537.95, "PBEsol": 537.94}}, "electronic_permittivity_in_the_slab's_middle_in_r²SCAN": 2.2, "change_of_the_vacuum_level_from_the_clean_face's_in_r²SCAN_eV": -0.22}, "lines": [{"line": "Sn 3d5/2", "atom": "Sn1", "which_is": "Sn in Cl3H3HfO3Sn, bonded to 3 O, and to 2 O of the surface", "atoms_like_it_with_itself": 1, "bond_lengths_ang": {"O": [1.98, 2.07, 2.09], "surface O": [1.94, 1.97]}, "height_over_the_clean_face's_outermost_heavy_atom_ang": 0.8, "binding_energy_eV": {"r²SCAN": 493.67, "HSE06": 493.84, "PBEsol": 493.39}, "shifts": [{"from": "free SnCl4's Sn bonded to 4 Cl", "eV": {"r²SCAN": -1.33, "HSE06": -1.22, "PBEsol": -1.33}, "initial-state_part_in_r²SCAN_eV": -0.93, "final-state_part_in_r²SCAN_eV": -0.4}], "in_r²SCAN": {"bader_charge_without_and_with_the_hole_e": [2.54, 2.87], "species'_gain_of_bader_electrons_with_the_hole": 0.33, "correction_for_the_hole's_images_already_included_eV": 2.17}}, {"line": "Hf 4f7/2", "atom": "Hf2", "which_is": "Hf in Cl3H3HfO3Sn, bonded to 2 O and 3 Cl", "atoms_like_it_with_itself": 1, "bond_lengths_ang": {"O": [2.07, 2.15], "Cl": [2.32, 2.32, 2.36]}, "height_over_the_clean_face's_outermost_heavy_atom_ang": 2.3, "binding_energy_eV": {"r²SCAN": 23.66, "HSE06": 23.67, "PBEsol": 23.21}, "shifts": [{"from": "free HfCl4's Hf bonded to 4 Cl", "eV": {"r²SCAN": -0.61, "HSE06": -0.6, "PBEsol": -0.68}, "initial-state_part_in_r²SCAN_eV": -0.02, "final-state_part_in_r²SCAN_eV": -0.59}], "in_r²SCAN": {"bader_charge_without_and_with_the_hole_e": [2.46, 2.51], "species'_gain_of_bader_electrons_with_the_hole": 0.11, "correction_for_the_hole's_images_already_included_eV": 2.3}}, {"line": "Cl 2p3/2", "atom": "Cl3", "which_is": "Cl in Cl3H3HfO3Sn, bonded to Hf", "atoms_like_it_with_itself": 3, "bond_lengths_ang": {"Hf": [2.32]}, "height_over_the_clean_face's_outermost_heavy_atom_ang": 4.6, "binding_energy_eV": {"r²SCAN": 205.34, "HSE06": 205.37, "PBEsol": 205.32}, "shifts": [{"from": "free HfCl4's Cl bonded to Hf", "eV": {"r²SCAN": -0.79, "HSE06": -0.78, "PBEsol": -0.82}, "initial-state_part_in_r²SCAN_eV": -0.23, "final-state_part_in_r²SCAN_eV": -0.56}], "in_r²SCAN": {"bader_charge_without_and_with_the_hole_e": [-0.61, 0.12], "species'_gain_of_bader_electrons_with_the_hole": 0.09, "range_of_the_like_atoms'_initial-state_shifts_from_this_one_eV": [-0.19, 0.05], "correction_for_the_hole's_images_already_included_eV": 2.43}}, {"line": "O 1s", "atom": "O4", "which_is": "O in Cl3H3HfO3Sn, bonded to H, Hf and Sn", "atoms_like_it_with_itself": 2, "bond_lengths_ang": {"H": [1.0], "Hf": [2.07], "Sn": [2.09]}, "hydrogen_bonds": ["donated to O, 1.64 Å from the H"], "height_over_the_clean_face's_outermost_heavy_atom_ang": 1.1, "binding_energy_eV": {"r²SCAN": 538.38, "HSE06": 538.39, "PBEsol": 538.31}, "shifts": [{"from": "the substrate's own line", "eV": {"r²SCAN": 0.41, "HSE06": 0.44, "PBEsol": 0.37}, "initial-state_part_in_r²SCAN_eV": 0.97, "final-state_part_in_r²SCAN_eV": -0.56}, {"from": "free H2O's O bonded to 2 H", "eV": {"r²SCAN": -1.52, "HSE06": -1.51, "PBEsol": -1.59}, "initial-state_part_in_r²SCAN_eV": 1.55, "final-state_part_in_r²SCAN_eV": -3.07}], "in_r²SCAN": {"bader_charge_without_and_with_the_hole_e": [-1.36, -0.83], "species'_gain_of_bader_electrons_with_the_hole": 0.19, "range_of_the_like_atoms'_initial-state_shifts_from_this_one_eV": [0.0, 0.18], "correction_for_the_hole's_images_already_included_eV": 2.2}}, {"line": "O 1s", "atom": "O5", "which_is": "O in Cl3H3HfO3Sn, bonded to H and Sn", "atoms_like_it_with_itself": 1, "bond_lengths_ang": {"H": [0.96], "Sn": [1.98]}, "hydrogen_bonds": ["accepted from O, 1.80 Å from the H"], "height_over_the_clean_face's_outermost_heavy_atom_ang": 1.5, "binding_energy_eV": {"r²SCAN": 538.18, "HSE06": 538.18, "PBEsol": 538.17}, "shifts": [{"from": "the substrate's own line", "eV": {"r²SCAN": 0.21, "HSE06": 0.23, "PBEsol": 0.23}, "initial-state_part_in_r²SCAN_eV": 0.36, "final-state_part_in_r²SCAN_eV": -0.15}, {"from": "free H2O's O bonded to 2 H", "eV": {"r²SCAN": -1.72, "HSE06": -1.72, "PBEsol": -1.73}, "initial-state_part_in_r²SCAN_eV": 0.95, "final-state_part_in_r²SCAN_eV": -2.67}], "in_r²SCAN": {"bader_charge_without_and_with_the_hole_e": [-1.26, -0.81], "species'_gain_of_bader_electrons_with_the_hole": 0.22, "correction_for_the_hole's_images_already_included_eV": 2.19}}, {"line": "O 1s", "atom": "O6", "which_is": "surface O bonded to Si, and to Sn of the species", "atoms_like_it_with_itself": 2, "bond_lengths_ang": {"Si": [1.61], "species Sn": [1.94]}, "height_over_the_clean_face's_outermost_heavy_atom_ang": -0.4, "binding_energy_eV": {"r²SCAN": 537.3, "HSE06": 537.3, "PBEsol": 537.28}, "shifts": [{"from": "the substrate's own line", "eV": {"r²SCAN": -0.67, "HSE06": -0.65, "PBEsol": -0.66}, "initial-state_part_in_r²SCAN_eV": -0.1, "final-state_part_in_r²SCAN_eV": -0.57}], "in_r²SCAN": {"bader_charge_without_and_with_the_hole_e": [-1.46, -0.83], "range_of_the_like_atoms'_initial-state_shifts_from_this_one_eV": [0.0, 0.09], "correction_for_the_hole's_images_already_included_eV": 2.08}}], "agreement_of_the_functionals": {"shifts_whose_sign_they_agree_on": 8, "shifts_whose_sign_they_disagree_on": 0, "their_mean_span": "0.05 eV, or 6% of the shifts' mean size"}, "clean_face's_top_atoms'_binding_energies_in_r²SCAN_eV": ["O bonded to H and Si, 0.3 Å deep: 538.52", "O bonded to 2 Si, 1.3 Å deep: 538.13", "O bonded to 2 Si, 1.9 Å deep: 538.04", "O bonded to 2 Si, 2.9 Å deep: 537.98"], "structure": {"about": "In Å, with z along the outward normal. The atoms with lines are numbered, and the rest of the species and the slab's nearest atoms follow.", "cell_ang": [[12.857, 0.0, 0.0], [-2.052, 12.692, 0.0], [0.0, 0.0, 23.0]], "atoms": ["Sn1 0.00 0.00 0.00", "Hf2 -1.09 -2.84 1.51", "Cl3 -0.88 -3.08 3.81", "O4 0.35 -2.05 0.25", "O5 -0.22 1.85 0.68", "O6 -1.52 -0.14 -1.21", "H 1.04 -2.53 -0.28", "H 0.62 2.33 0.65", "O -0.99 -0.71 1.68", "H -1.55 -0.11 2.18", "Cl -3.31 -2.82 0.84", "Cl -0.44 -5.00 0.79", "Si -1.73 -0.77 -2.67", "O 2.20 -3.33 -1.12", "H -1.36 2.87 -0.25", "O 1.81 0.20 -0.76", "H 3.11 -3.18 -0.82", "O -1.24 0.32 -3.78", "O -0.84 -2.11 -2.81", "O -3.26 -1.21 -2.95", "H -2.80 -6.08 -0.11", "O -2.00 3.42 -0.75", "Si 2.02 -3.96 -2.63", "Si 2.08 0.88 -2.21", "O 0.73 1.70 -2.59", "O 0.47 -4.32 -2.87", "Si -0.43 1.72 -3.72", "O -2.05 -4.40 -2.16"]}, "run_times": ["the ground state of a slab in VASP, in PBEsol and then r²SCAN and then HSE06, with its answer to a field (121 atoms): 1,824 s on 16 vCPUs (Intel Xeon).", "a core hole of a slab in VASP, in PBEsol and then r²SCAN and then HSE06, 6 runs (121 atoms): 834 to 1,162 s each on 16 vCPUs (AMD EPYC, Intel Xeon)."]}